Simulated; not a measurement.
{"formula": "Cu4NiS4", "space_group": "I-42m", "property": "Bader charges", "method": {"name": "r²SCAN, with Bader's analysis of the density", "program": "our DFT code", "known_error": "In our tests on over 100 crystals, our DFT code's and VASP's mean charges of an element differed by 0.01 e in the median, and by about 0.3 e at most, in perchlorates, where our DFT code's match a calculation with all the electrons."}, "notes": ["A Bader charge is not an oxidation state: in a salt it's usually smaller, and in an alloy it also counts how the atoms share the space.", "Our own script averages the atoms' charges, and gives any maximum of the density on a bond between two like atoms of a non-metal or metalloid to those atoms.", "Electrons between the atoms, as in an electride, count as an atom's unless the density has a maximum there.", "The remaining notes are on the crystal's structure and ground state.", "r²SCAN can give a metal moments that are too large, or that the real one lacks, and can choose the wrong order."], "values": {"mean_charges_e": {"Cu": 0.61, "Ni": 0.57, "S": -0.75}, "mean_basin_volumes_Å3": {"Cu": 12.6, "Ni": 10.8, "S": 21.3}}, "structure": {"cell": {"a": 5.278, "c": 10.484}, "sites": [["Cu", "4c", 0, 0.5, 0], ["Cu", "4e", 0, 0, 0.2532], ["Ni", "2a", 0, 0, 0], ["S", "8i", 0.2471, 0.2471, 0.1253]], "relaxed_in": "r²SCAN", "starting_structure": "a calculated one from the Alexandria database"}, "ground_state": {"method": "r²SCAN", "program": "our DFT code", "energy_above_hull_meV_per_atom": 35, "magnetic_order": "antiferromagnetic"}, "run_times": {"this_property": ["Our DFT code, r²SCAN single point with Bader charges (18 atoms, 300 k-points, spin-polarised): 40 s on 16 vCPUs (AMD EPYC)."]}}